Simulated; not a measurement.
{"formula": "NaTcF5", "space_group": "C2/c", "property": "relaxed structure and formation energy", "method": {"name": "r²SCAN", "program": "dft", "known_error": "On oxides and halides in our tests, it missed measured formation enthalpies by 0.07 eV per atom and volumes by 1% on average. Its competing phases and elements may have used any of our builds. Put on one zero, their energies agreed within 0.13 meV per atom in nine of ten, but about one magnetic run in fifty ended in another state."}, "notes": ["A learned potential took the relaxation's first steps, and DFT finished it. No distortion of lower symmetry was looked for, except any that an order of spins or orbitals brings, so the crystal may be unstable against one.", "The hull is built from a list of measured and predicted phases of these elements, in the same method. Most of those were relaxed by a learned potential and then loosely by DFT, which in a few left the potential's cell as it was.", "In our tests the cohesive energies of 22 transition metals missed by 0.4 eV per atom on average, and a compound carries its elements' errors in proportion.", "The density takes Tc's mass number as 98.", "A label such as F1 counts that element's sites, in the structure's order.", "The formation energy is relative to bcc Na, hcp Tc and F₂ molecules.", "Our list of phases has no other structure of this formula, so none was compared.", "Technetium has no stable isotope, so this crystal is radioactive.", "r²SCAN can choose the wrong magnetic order, or give one to a crystal that really has none."], "caution": "Some of these results are doubtful; see the notes after them.", "structure": {"cell": {"a": 9.079, "b": 6.619, "c": 7.741, "beta": 115.23}, "sites": [["Na", "4e", 0, 0.4755, 0.25], ["Tc", "4a", 0, 0, 0], ["F", "4e", 0, 0.0711, 0.25], ["F", "8f", 0.0215, 0.2858, 0.9733], ["F", "8f", 0.2308, 0.0321, 0.6218]], "relaxed_in": "r²SCAN", "before_relaxation": {"source": "a calculated one from the Alexandria database", "space_group": "C2/c", "cell": {"a": 9.166, "b": 6.751, "c": 7.832, "beta": 114.45}, "sites": [["Na", "4e", 0, 0.4755, 0.25], ["Tc", "4a", 0, 0, 0], ["F", "4e", 0, 0.0794, 0.25], ["F", "8f", 0.0203, 0.2834, 0.9694], ["F", "8f", 0.2303, 0.03, 0.6188]]}}, "values": {"formation_energy_eV_per_atom": -2.633, "energy_above_hull_meV_per_atom": 14, "cohesive_energy_eV_per_atom": 4.31, "band_gap_eV": 1.9, "gap_is_direct": false, "least_direct_gap_eV": 1.92, "density_g_per_cm3": 3.41, "volume_Å3_per_atom": 15.03, "magnetic_order": "antiferromagnetic", "kind_of_order_is_decided_in_this_method": true, "net_moment_μB_per_formula_unit": 0.0, "dimensions_of_bonding": 3, "is_polar": false, "nearest_neighbours_Å": {"Tc–F": 1.91, "Na–F": 2.21}, "neighbours": {"Na": "7 F at 2.21 to 2.68 Å [distorted NaF₇ pentagonal bipyramid]", "Tc": "6 F (2 at 1.91, 2 at 1.92 and 2 at 1.99 Å) [TcF₆ octahedron, angles 85 to 95°]", "F1": "2 Tc at 1.99 Å (153° apart) and 1 Na at 2.68 Å", "F2": "1 Tc at 1.92 Å and 2 Na at 2.29 and 2.56 Å", "F3": "1 Tc at 1.91 Å and 1 Na at 2.21 Å"}, "shortest_distances_of_other_pairs_Å": {"Na–Tc": 3.69, "Tc–Tc": 3.87, "Na–Na": 3.88}, "lowest_mixture_of_other_formulas": [{"formula": "Na2TcF6", "space_group": "P4_2/mnm", "share_of_atoms": 0.643, "formation_energy_eV_per_atom": -2.798, "structure_is_from": "OQMD"}, {"formula": "TcF4", "space_group": "Fdd2", "share_of_atoms": 0.357, "formation_energy_eV_per_atom": -2.376, "structure_is_from": "our own calculations"}], "energy_above_that_mixture_meV_per_atom": 14}, "notes_on_the_results": {"notes": ["Through its 7 F, Na shares edges with 2 Na and 2 Tc, and corners with 4 Tc. Through its 6 F, Tc shares edges with 2 Na, and corners with 4 Na and 2 Tc (Tc–F–Tc 153°).", "The band gap is indirect, from the zone-boundary point k = (1, 0, −0.5) to Γ. The least direct gap lies at the zone-boundary point k = (1, 0, 0). Here k is in the reciprocal axes of the conventional cell.", "Without a U, the gap in r²SCAN of a compound with moments on an open d shell can be several times too narrow."]}, "run_times": {"relaxation_and_ground_state": ["The learned potential PET-MAD, first guess at the structure, which DFT may not use (14 atoms): 15 s on 4 vCPUs (AMD EPYC).", "r²SCAN single point, 7 runs (14 atoms): from 9 s (48 k-points, light settings) to 18 s (48 k-points, spin-polarised, light settings) on 4 vCPUs (Intel Xeon), summing to 1.7 min.", "r²SCAN single point, 9 runs (spin-polarised): from 6 s (28 atoms, 30 k-points, light settings) to 17 s (14 atoms, 192 k-points) on 16 vCPUs, summing to 98 s.", "r²SCAN relaxation, 2 runs (14 atoms, 48 k-points, spin-polarised): 7 s (7 steps) and 22 s (5 steps) on 16 vCPUs.", "r²SCAN single point with band energies, 2 runs (14 atoms, 192 k-points, spin-polarised): 20 s (bands at 188 k-points) and 24 s (bands at 43 k-points) on 16 vCPUs.", "Together these used 53 vCPU-minutes."]}}